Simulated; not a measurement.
{"formula": "Li2IBr", "space_group": "P3m1", "property": "orbital make-up of the electronic states", "method": {"name": "r²SCAN+rVV10, with Löwdin's projections of the states", "program": "our DFT code", "known_error": "In our tests on 61 crystals, our DFT code and VASP agreed within 0.05 eV on a centre and 1 point on a share nine times in ten, but another choice of orbitals often changes a share by 10 to 60% of itself, and typically moves a centre by 0.1 eV, or by 0.3 for an early metal's d and 0.7 for a metal's p."}, "notes": ["Our DFT code projects the states on free atoms' orbitals, made orthogonal by Löwdin's method, and our own script averages over energy, so counts and shares are approximate.", "A shell's centre is the mean energy of the middle 80% of its filled states, over all its element's atoms, and its marks are the means around their 10% and 90% points. Its count includes its share of the bonds, so a formally empty shell has one too.", "Energies are from the valence-band top, and states are counted down to −17 eV. A shell may have gaps between its marks, so its centre is a mean and needn't be a level. Weight in a distant band can pull a mark far out, and the centre too.", "The shares of the highest filled and the lowest empty state are means over any states that are degenerate with them. Those within 0.3 eV can differ, since a flatter band nearby can outweigh that state.", "These states are calculated without spin–orbit coupling, which would split Br 4p and I 5p.", "The remaining notes are on the crystal's structure and ground state.", "The gap of a halide in r²SCAN+rVV10 is typically 25 to 35% too narrow, by our tests.", "With spin–orbit coupling a gap in r²SCAN+rVV10 is usually too narrow, so it needn't be nearer the real one than the gap without."], "caution": "Some of these results are doubtful; see the notes after them.", "structure": {"cell": {"a": 4.325, "c": 6.963}, "sites": [["Li", "1a", 0, 0, 0], ["Li", "1b", "1/3", "2/3", 0.4524], ["I", "1a", 0, 0, 0.6005], ["Br", "1b", "1/3", "2/3", 0.0937]], "relaxed_in": "r²SCAN+rVV10", "starting_structure": "a calculated one from the Materials Project"}, "values": {"filled_shells": {"I 5p": {"electrons_per_atom": 5.7, "centre_eV": -1.04, "lower_mark_eV": -2.2, "upper_mark_eV": -0.4}, "Br 4p": {"electrons_per_atom": 5.7, "centre_eV": -1.95, "lower_mark_eV": -2.6, "upper_mark_eV": -1.1}}, "shares_within_0.3_eV_of_the_valence_band_top_percent": {"I 5p": 97, "Br 4p": 2, "the rest": 1}, "shares_within_0.3_eV_of_the_conduction_band_bottom_percent": {"I 5p": 1, "Br 4p": 1, "the rest": 98}, "shares_of_the_highest_filled_state_percent": {"I 5p": 97, "Br 4p": 2, "the rest": 1}, "shares_of_the_lowest_empty_state_percent": {"the rest": 100}}, "ground_state": {"method": "r²SCAN+rVV10", "program": "our DFT code", "energy_above_hull_meV_per_atom": 19, "magnetic_order": "none"}, "notes_on_the_results": {"notes": ["The rest of the states lies in shells that aren't named, such as most elements' outer s, or in no orbital, as between the atoms. At the conduction-band bottom it is so large that the named shells are a poor description. Most metals' empty p shells aren't projected on, so their neighbours' counts and shares take in part of that weight."]}, "run_times": {"this_property": ["Our DFT code, r²SCAN+rVV10 single point with density of states (4 atoms, 196 k-points, 1,800-point k-mesh for the density of states): 40 s on 4 vCPUs (Intel Xeon)."]}}